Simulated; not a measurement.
{"formula": "SnMoO4", "space_group": "I4_1md", "property": "relaxed structure and formation energy", "method": {"name": "r²SCAN", "program": "dft", "known_error": "On oxides and halides in our tests, it missed measured formation enthalpies by 0.07 eV per atom and volumes by 1% on average. Its competing phases and elements may have used any of our builds. Put on one zero, their energies agreed within 0.13 meV per atom in nine of ten, but about one magnetic run in fifty ended in another state."}, "notes": ["A learned potential took the relaxation's first steps, and DFT finished it. No distortion of lower symmetry was looked for, except any that an order of spins or orbitals brings, so the crystal may be unstable against one.", "The values with spin–orbit coupling rest on a further run, with no atom moved and the spins started along c. All the others leave it out.", "The hull is built from a list of measured and predicted phases of these elements, in the same method. Most of those were relaxed by a learned potential and then loosely by DFT, which in a few left the potential's cell as it was.", "In our tests the cohesive energies of 22 transition metals missed by 0.4 eV per atom on average, and a compound carries its elements' errors in proportion.", "The states at the Fermi level are averaged over about 0.1 eV.", "A label such as O1 counts that element's sites, in the structure's order.", "The formation energy is relative to grey Sn, bcc Mo and O₂ molecules.", "Without a U, r²SCAN can turn an insulating oxide or halide with moments into a metal.", "r²SCAN can give a metal moments that are too large, or that the real one lacks, and can choose the wrong order."], "values": {"formation_energy_eV_per_atom": -1.917, "energy_above_hull_meV_per_atom": 72, "cohesive_energy_eV_per_atom": 5.29, "band_gap_eV": 0.0, "states_at_fermi_level_per_eV_per_atom": 0.12, "unenhanced_sommerfeld_coefficient_mJ_per_K2_per_mol_of_atoms": 0.28, "density_g_per_cm3": 6.55, "volume_Å3_per_atom": 11.77, "magnetic_order": "ferromagnetic", "kind_of_order_is_decided_in_this_method": true, "net_moment_μB_per_formula_unit": 2.0, "formation_energy_with_spin_orbit_eV_per_atom": -1.913, "band_gap_with_spin_orbit_eV": 0.0, "states_at_fermi_level_with_spin_orbit_per_eV_per_atom": 0.12, "dimensions_of_bonding": 3, "is_polar": true, "nearest_neighbours_Å": {"Mo–O": 2.01, "Sn–O": 2.04}, "neighbours": {"Sn": "6 O (2 at 2.04, 2 at 2.06 and 2 at 2.09 Å) [SnO₆ octahedron, angles 77 to 103°]", "Mo": "6 O (2 at 2.01 and 4 at 2.05 Å) [MoO₆ octahedron, angles 77 to 101°]", "O1": "2 Sn at 2.04 and 2.06 Å and 1 Mo at 2.05 Å", "O2": "2 Mo at 2.01 and 2.05 Å and 1 Sn at 2.09 Å"}, "shortest_distances_of_other_pairs_Å": {"Sn–Mo": 3.2, "Sn–Sn": 3.69, "Mo–Mo": 3.69}, "lowest_mixture_of_other_formulas": [{"formula": "MoO2", "space_group": "P2_1/c", "share_of_atoms": 0.5, "formation_energy_eV_per_atom": -2.11, "structure_is_from": "the Materials Project"}, {"formula": "SnO2", "space_group": "P4_2/mnm", "share_of_atoms": 0.5, "formation_energy_eV_per_atom": -1.869, "structure_is_from": "the Materials Project"}], "energy_above_that_mixture_meV_per_atom": 72}, "structure": {"cell": {"a": 6.639, "c": 6.411}, "sites": [["Sn", "4a", 0, 0, 0], ["Mo", "4a", 0, 0, 0.5002], ["O", "8b", 0, 0.1931, 0.2509], ["O", "8b", 0, 0.1977, 0.7454]], "relaxed_in": "r²SCAN", "before_relaxation": {"source": "a calculated one, made by putting other elements into a structure from the Materials Project or the Crystallography Open Database and relaxing it with the learned potential PET-OMat", "space_group": "I4_1md", "cell": {"a": 6.729, "c": 6.511}, "sites": [["Sn", "4a", 0, 0, 0], ["Mo", "4a", 0, 0, 0.4995], ["O", "8b", 0, 0.1921, 0.2515], ["O", "8b", 0, 0.1975, 0.7482]]}}, "notes_on_the_results": {"notes": ["Through its 6 O, Sn shares edges with 2 Mo, and corners with 4 Sn (Sn–O–Sn 128°) and 4 Mo. Through its 6 O, Mo shares edges with 2 Sn, and corners with 4 Sn and 4 Mo (Mo–O–Mo 131°).", "Another structure of this formula, one from Alexandria in space group Cmmm, lies 26 meV per atom above the crystal.", "It has no gap, as the valence and conduction bands overlap, by at least 0.45 eV.", "With spin–orbit coupling it has no gap, as the valence and conduction bands, of both spins together, overlap by at least 0.43 eV. Without it there is none, as they overlap by at least 0.45 eV. The two overlaps come from different k-points, so a change in them needn't all be the coupling's."]}, "run_times": {"relaxation_and_ground_state": ["r²SCAN single point, 7 runs (12 atoms): from 12 s (5×5×5 k-mesh, light settings) to 20 s (144 k-points, spin-polarised, light settings) on 4 vCPUs, summing to 1.8 min.", "r²SCAN single point, 7 runs (spin-polarised): from 10 s (12 atoms, 9×9×9 k-mesh) to 44 s (24 atoms, 384 k-points) on 16 vCPUs (AMD EPYC), summing to 2.1 min.", "r²SCAN relaxation, 2 runs (spin-polarised, 6 steps): 14 s (12 atoms, 256 k-points) and 40 s (24 atoms, 128 k-points) on 16 vCPUs (AMD EPYC).", "r²SCAN single point with band energies, 3 runs (12 atoms, 768 k-points, spin-polarised): from 19 s (bands at 6 k-points) to 57 s (bands at 464 k-points) on 16 vCPUs (AMD EPYC), summing to 1.7 min.", "r²SCAN single point with density of states (12 atoms, 5×5×5 k-mesh, 10×10×10 k-mesh for the density of states, spin-polarised): 13 s on 16 vCPUs (AMD EPYC).", "r²SCAN+SOC single point with density of states (12 atoms, 5×5×5 k-mesh, 10×10×10 k-mesh for the density of states): 54 s on 16 vCPUs (AMD EPYC).", "r²SCAN+SOC single point with band energies (12 atoms, 5×5×5 k-mesh, bands at 16 k-points): 25 s on 16 vCPUs (AMD EPYC).", "Together these used 1.8 vCPU-hours."]}}